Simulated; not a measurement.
{"formula": "Sr5CaAl2O8F2", "space_group": "Fmm2", "property": "Seebeck coefficient against doping and temperature", "of": {"carriers": "electrons"}, "method": {"name": "Boltzmann equation at a constant relaxation time, on r²SCAN's bands with spin–orbit coupling", "program": "The DFT code and BoltzTraP2 26.3.1", "known_error": "In our only tests with gaps over 1 eV in r²SCAN, on three oxides and TiCoSb, whose gaps reach 2.2 eV, it fell short of all 14 measured coefficients, typically by a third."}, "notes": ["BoltzTraP2 interpolated the bands from 104 k-points that symmetry leaves distinct, and misses further points near the edges by about 2 meV.", "Each mass is that of one parabolic band with as many electrons and the same conductivity or Seebeck coefficient.", "The values without an axis are for grains of all orientations side by side.", "While one sign of carrier conducts, the coefficient depends on how the relaxation time changes with energy, and not on its length. The second set of values has scattering in proportion to the density of states, which in doped crystals missed measurements by more, nearly always falling short, and sometimes had the wrong sign.", "Doping only moves the Fermi level in the static crystal's bands, which is crude at 10²¹ per cm³. Phonon drag and polarons are left out, and whether the crystal can be so doped or so heated isn't calculated.", "The remaining notes are on the crystal's structure and ground state.", "The gap in r²SCAN is typically 20 to 30% too narrow, by our tests."], "caution": "Some of these results are doubtful; see the notes after them.", "structure": {"cell": {"a": 9.514, "b": 11.077, "c": 9.41}, "sites": [["Sr", "4a", 0, 0, 0], ["Sr", "8b", 0.25, 0.25, 0.0903], ["Sr", "8d", 0.1678, 0, 0.3359], ["Ca", "4a", 0, 0, 0.6623], ["Al", "8c", 0, 0.2497, 0.3366], ["O", "8c", 0, 0.1471, 0.4831], ["O", "8c", 0, 0.1466, 0.1934], ["O", "16e", 0.1418, 0.1473, 0.8327], ["F", "8d", 0.2441, 0, 0.5872]], "relaxed_in": "r²SCAN", "starting_structure": "a calculated one from the Materials Project"}, "values": {"net_doping_per_cm3": [1e+18, 1e+19, 1e+20, 1e+21], "seebeck_coefficient_microvolt_per_K": {"300 K": [-384, -195, -60, -48], "600 K": [-476, -282, -118, -73], "900 K": [-546, -351, -178, -91]}, "seebeck_coefficient_with_scattering_by_density_of_states_microvolt_per_K": {"300 K": [-333, -152, -35, 64], "600 K": [-422, -230, -66, 76], "900 K": [-477, -281, -100, 50]}, "seebeck_coefficient_by_axis_microvolt_per_K": {"a": {"300 K": [-384, -196, -60, -26], "600 K": [-476, -281, -114, -46], "900 K": [-539, -343, -166, -66]}, "b": {"300 K": [-383, -194, -59, -71], "600 K": [-477, -283, -122, -101], "900 K": [-556, -361, -194, -117]}, "c": {"300 K": [-384, -195, -60, -38], "600 K": [-477, -282, -117, -59], "900 K": [-544, -348, -174, -78]}}, "conductivity_over_relaxation_time_1e18_per_ohm_m_s": {"300 K": [0.064, 0.64, 5.9, 30], "600 K": [0.061, 0.61, 5.6, 27], "900 K": [0.053, 0.52, 4.6, 24]}, "conductivity_over_relaxation_time_by_axis_1e18_per_ohm_m_s": {"a": {"300 K": [0.064, 0.64, 6.0, 24], "600 K": [0.061, 0.61, 5.6, 22], "900 K": [0.052, 0.51, 4.5, 19]}, "b": {"300 K": [0.064, 0.63, 5.8, 37], "600 K": [0.06, 0.6, 5.5, 34], "900 K": [0.053, 0.53, 4.8, 30]}, "c": {"300 K": [0.065, 0.64, 6.0, 29], "600 K": [0.062, 0.61, 5.6, 26], "900 K": [0.053, 0.53, 4.7, 22]}}, "fermi_level_above_the_conduction_band_bottom_eV": {"300 K": [-0.05, 0.02, 0.17, 0.46], "600 K": [-0.16, -0.03, 0.15, 0.42], "900 K": [-0.29, -0.11, 0.1, 0.39]}, "conductivity_mass_in_electron_masses": {"300 K": [0.44, 0.44, 0.47, 0.94], "600 K": [0.46, 0.46, 0.51, 1.0], "900 K": [0.53, 0.54, 0.61, 1.2]}, "seebeck_mass_in_electron_masses": {"300 K": [0.42, 0.43, 0.44, 1.6], "600 K": [0.44, 0.44, 0.47, 1.3], "900 K": [0.5, 0.51, 0.57, 1.1]}, "highest_power_factor_over_relaxation_time_1e10_W_per_m_K2_s": {"300 K": 7.1, "600 K": 15, "900 K": 20}, "doping_at_that_power_factor_per_cm3": {"300 K": 1e+21, "600 K": 1e+21, "900 K": 8e+20}, "seebeck_coefficient_at_that_power_factor_microvolt_per_K": {"300 K": -48, "600 K": -73, "900 K": -99}, "with_a_coefficient_of_at_least_100_microvolt_per_K": {"highest_power_factor_over_relaxation_time_1e10_W_per_m_K2_s": {"300 K": 2.7, "600 K": 7.8, "900 K": 20}, "doping_at_that_power_factor_per_cm3": {"300 K": 3e+19, "600 K": 1e+20, "900 K": 7e+20}, "seebeck_coefficient_at_that_power_factor_microvolt_per_K": {"300 K": -130, "600 K": -100, "900 K": -100}}, "gap_of_these_bands_eV": 5.14}, "ground_state": {"method": "r²SCAN", "program": "dft", "energy_above_hull_meV_per_atom": 9, "magnetic_order": "none"}, "notes_on_the_results": {"notes": ["The bands have a gap of 5.14 eV, against a gap of 5.14 eV without spin–orbit coupling.", "Within 0.3 eV of their bottom, the conduction bands have minima at Γ (one valley).", "The highest power factor is sought among the dopings of 10¹⁷ to 10²¹ per cm³ that give the coefficient the carriers' own sign, and leave the Fermi level within 0.5 eV of the gap. At 300 and 600 K it is still rising at one of those limits. At 300, 600 and 900 K its coefficient is under 100 μV/K in size, so the carriers' own conduction of heat would leave a poor thermoelectric."]}, "run_times": {"this_property": ["r²SCAN+SOC single point with band energies, 3 runs (18 atoms, 36 k-points): from 18 s (bands at 9 k-points) to 68 s (bands at 89 k-points) on 16 vCPUs (AMD EPYC), summing to 2.0 min.", "BoltzTraP2, band interpolation and Boltzmann transport (18 atoms, 30 bands, 104 irreducible k-points): 18 s on 4 vCPUs (AMD EPYC).", "BoltzTraP2, band interpolation and search for valleys (18 atoms, 30 bands, 104 irreducible k-points): 4 s on 4 vCPUs (AMD EPYC).", "Together these used 34 vCPU-minutes."]}}